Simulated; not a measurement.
{"formula": "RaGdSi4N7", "space_group": "P6_3mc", "property": "Mössbauer parameters", "of": {"nucleus": "155Gd"}, "method": {"name": "r²SCAN", "program": "dft", "known_error": "In our tests its isomer shifts missed 17 measured ones by 0.02 mm/s on average, of a range of 0.7."}, "notes": ["The parameters are for atoms at rest. Velocities are for the γ ray of 86.5 keV. The coupling is eQVzz, for the ground level's tabulated quadrupole moment Q of +1270 mb (Stone, IAEA, INDC(NDS)-0833, 2021).", "The isomer shift is against a source in SmPd₃, from the density at the nucleus by a straight line that is fitted to the measured shifts of 17 sites. Thirteen of those sites are in closely related silicides, and none is in an oxide. In our tests on three metals, Vzz was 0.4 to 1.6 times the measured one.", "Spin–orbit coupling is left out, which can move the gradients at and beside Gd. In our tests it moved some heavy elements' by next to nothing, and Bi's in Bi₂Se₃ by over half.", "The gradients are those of the magnetic state, whose order, uneven filling of the orbitals or slight distortion can give a site a gradient or an asymmetry that the structure's symmetry forbids.", "The remaining notes are on the crystal's structure and ground state.", "Nearly all the compounds of Ra from which the hull is built are copies of like elements' compounds, so a missing competing phase is likelier than usual.", "The gap in r²SCAN is typically 20 to 30% too narrow, by our tests.", "r²SCAN can choose the wrong magnetic order, or give one to a crystal that really has none."], "caution": "The crystal's structure or ground state is in some doubt; see the notes after the results.", "structure": {"cell": {"a": 6.117, "c": 9.965}, "sites": [["Ra", "2b", "1/3", "2/3", 0], ["Gd", "2b", "1/3", "2/3", 0.3739], ["Si", "2a", 0, 0, 0.4539], ["Si", "6c", 0.1747, 0.8253, 0.6838], ["N", "2a", 0, 0, 0.2631], ["N", "6c", 0.1511, 0.8489, 0.5137], ["N", "6c", 0.4861, 0.5139, 0.735]], "relaxed_in": "r²SCAN", "starting_structure": "a guess, made by putting other elements into another crystal's structure, with its cell estimated from like compounds, by learned potentials and a fit to DFT's volumes"}, "values": {"sites": {"Gd": {"isomer_shift_mm_per_s": 0.38, "quadrupole_coupling_mm_per_s": -1.54, "Vzz_1e21_V_per_m2": -3.49, "asymmetry": 0, "Vzz_axis": "along c"}}}, "ground_state": {"method": "r²SCAN", "program": "dft", "energy_above_hull_meV_per_atom": 17, "magnetic_order": "ferromagnetic", "kind_of_order_is_decided_in_this_method": false}, "notes_on_the_results": {"notes": ["No hyperfine field is given, since in our tests at Eu and Gd its contact part was 3 to 8 times the whole measured field.", "The remaining notes are on the crystal's structure and ground state.", "The magnetic order is undecided, since the lowest states are too close to rank with confidence.", "The gap depends on the order: in r²SCAN and on the same k-points, another state, with opposed spins and no net moment, has a gap that is 0.07 eV wider."]}, "run_times": {"this_property": ["r²SCAN single point with electric field gradients (26 atoms, 144 k-points, spin-polarised): 73 s on 16 vCPUs (Intel Xeon)."]}}